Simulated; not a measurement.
{"formula": "Y3Sc3Ni", "space_group": "C2/m", "property": "electric field gradients and quadrupole couplings", "method": {"name": "r²SCAN", "program": "our DFT code", "known_error": "In our tests on 74 crystals, none a known magnet or with a U, 83 quadrupole couplings lay typically 10% from the measured ones, but small ones can be far off, and in four salts with nearly degenerate d orbitals Fe's Mössbauer splittings were mostly 1.6 to 3 times too large."}, "notes": ["The gradients are for atoms at rest. Vzz is the tensor's principal value of largest size. A coupling is the size of eQVzz/h, for the isotope's tabulated quadrupole moment Q (Stone, IAEA, INDC(NDS)-0833, 2021). A site's number counts its element's sites in the structure's order.", "The gradient at Ni is less sure than the known error says. In our repeats of gradients over 0.3 × 10²¹ V/m² that passed our other checks, our DFT code's and VASP's sizes differed by over a quarter at 17 of 48 sites of Ni and 12 of 44 of Ir, against 4% of all others.", "The gradients are those of the magnetic state, whose order, uneven filling of the orbitals or slight distortion can give a site a gradient or an asymmetry that the structure's symmetry forbids. Where it makes a site's atoms differ, the largest is given. An NQR line leaves out the hyperfine field of that order, which would split it.", "The remaining notes are on the crystal's structure and ground state.", "r²SCAN can give a metal moments that are too large, or that the real one lacks, and can choose the wrong order."], "caution": "Some of these results are doubtful; see the notes after them.", "structure": {"cell": {"a": 11.031, "b": 5.023, "c": 13.709, "beta": 105.64}, "sites": [["Y", "4i", 0.0156, 0, 0.3743], ["Y", "4i", 0.3085, 0, 0.7127], ["Y", "4i", 0.35, 0, 0.0035], ["Sc", "4i", 0.0532, 0, 0.1255], ["Sc", "4i", 0.3344, 0, 0.4653], ["Sc", "4i", 0.3663, 0, 0.2354], ["Ni", "4i", 0.1503, 0, 0.8312]], "relaxed_in": "r²SCAN", "starting_structure": "a calculated one from the Open Quantum Materials Database"}, "values": {"sites": {"Y1": {"Vzz_1e21_V_per_m2": -4.5, "asymmetry": 0.09}, "Y2": {"Vzz_1e21_V_per_m2": -2.17, "asymmetry": 0.72}, "Y3": {"Vzz_1e21_V_per_m2": -4.12, "asymmetry": 0.7}, "Sc1": {"Vzz_1e21_V_per_m2": -1.79, "asymmetry": 0.87, "Vzz_axis": "at 38° to its shortest bond (to Ni)", "isotope": "45Sc", "quadrupole_coupling_size_MHz": 9.53, "highest_NQR_line_MHz": 1.88}, "Sc2": {"Vzz_1e21_V_per_m2": 0.66, "asymmetry": 0.05, "Vzz_axis": "at 72° to its shortest bond (to Sc)", "isotope": "45Sc", "quadrupole_coupling_size_MHz": 3.53, "highest_NQR_line_MHz": 0.757}, "Sc3": {"Vzz_1e21_V_per_m2": -4.85, "asymmetry": 0.13, "Vzz_axis": "along b", "isotope": "45Sc", "quadrupole_coupling_size_MHz": 25.8, "highest_NQR_line_MHz": 5.51}, "Ni": {"Vzz_1e21_V_per_m2": 6.9, "asymmetry": 0.14, "isotope": "61Ni", "quadrupole_coupling_size_MHz": 27.0, "highest_NQR_line_MHz": 13.6}}}, "ground_state": {"method": "r²SCAN", "program": "our DFT code", "energy_above_hull_meV_per_atom": 116, "magnetic_order": "antiferromagnetic"}, "notes_on_the_results": {"notes": ["At Y1, Y2, Y3 and Ni, a coarser mesh of k-points may change the gradient by up to a quarter, or by 0.04 × 10²¹ V/m² where it is small.", "Where the asymmetry is near 1, Vzz's sign and axis say little.", "The remaining notes are on the crystal's structure and ground state.", "The crystal's relaxation moved far from the starting structure."]}, "run_times": {"this_property": ["Our DFT code, r²SCAN single point with electric field gradients, 2 runs (28 atoms, spin-polarised): 3.3 min (80 k-points) and 6.5 min (150 k-points) on 16 vCPUs (Intel Xeon)."]}}